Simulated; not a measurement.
{"formula": "BaPdZn11", "space_group": "C2/m", "property": "relaxed structure and formation energy", "method": {"name": "r²SCAN", "program": "dft", "known_error": "On alloys and other crystals with few anions or none in our tests, it missed measured formation enthalpies by 0.05 eV per atom and volumes by 1.5% on average. Its competing phases and elements may have used any of our builds. Put on one zero, their energies agreed within 0.13 meV per atom in nine of ten, but about one magnetic run in fifty ended in another state."}, "notes": ["A learned potential took the relaxation's first steps, and DFT finished it. No distortion of lower symmetry was looked for, except any that an order of spins or orbitals brings, so the crystal may be unstable against one.", "The hull is built from a list of measured and predicted phases of these elements, in the same method. Most of those were relaxed by a learned potential and then loosely by DFT, which in a few left the potential's cell as it was.", "In our tests the cohesive energies of 22 transition metals missed by 0.4 eV per atom on average, and a compound carries its elements' errors in proportion.", "The states at the Fermi level are averaged over about 0.1 eV.", "A label such as Zn1 counts that element's sites, in the structure's order.", "The formation energy is relative to bcc Ba, fcc Pd (ferromagnetic in r²SCAN, unlike the real metal; the moments lower that metal by about 10 meV per Pd atom) and hcp Zn.", "Our list of phases has no other structure of this formula, so none was compared."], "values": {"formation_energy_eV_per_atom": -0.187, "energy_above_hull_meV_per_atom": 98, "cohesive_energy_eV_per_atom": 1.9, "band_gap_eV": 0.0, "states_at_fermi_level_per_eV_per_atom": 0.41, "unenhanced_sommerfeld_coefficient_mJ_per_K2_per_mol_of_atoms": 0.96, "density_g_per_cm3": 7.36, "volume_Å3_per_atom": 16.72, "magnetic_order": "none", "dimensions_of_bonding": 3, "is_polar": false, "nearest_neighbours_Å": {"Pd–Zn": 2.53, "Zn–Zn": 2.53, "Ba–Zn": 3.32}, "neighbours": {"Ba": "18 Zn at 3.32 to 3.52 Å and 2 Pd at 3.51 Å", "Pd": "10 Zn (2 at 2.53, 4 at 2.64 and 4 at 2.80 Å) and 2 Ba at 3.51 Å [icosahedron]", "Zn1": "2 Pd at 2.53 Å, 8 Zn (4 at 2.65 and 4 at 2.82 Å) and 2 Ba at 3.50 Å [icosahedron]", "Zn2": "10 Zn at 2.53 to 2.85 Å and 2 Ba at 3.52 Å [icosahedron]", "Zn3": "9 Zn (7 at 2.63 to 2.76 and 2 at 3.22 to 3.25 Å), 1 Pd at 2.64 Å and 2 Ba at 3.41 Å", "Zn4": "12 Zn at 2.64 to 3.17 Å, 1 Pd at 2.80 Å and 1 Ba at 3.32 Å"}, "lowest_mixture_of_other_formulas": [{"formula": "BaZn13", "space_group": "Fm-3c", "share_of_atoms": 0.673, "formation_energy_eV_per_atom": -0.216, "structure_is_from": "the Materials Project"}, {"formula": "BaPd4Zn9", "space_group": "I4/mcm", "share_of_atoms": 0.269, "formation_energy_eV_per_atom": -0.461, "structure_is_by_analogy": true}, {"formula": "BaZn5", "space_group": "Cmcm", "share_of_atoms": 0.058, "formation_energy_eV_per_atom": -0.26, "structure_is_from": "the Materials Project"}], "energy_above_that_mixture_meV_per_atom": 98}, "structure": {"cell": {"a": 5.056, "b": 13.145, "c": 7.004, "beta": 110.99}, "sites": [["Ba", "2a", 0, 0, 0], ["Pd", "2d", 0, 0.5, 0.5], ["Zn", "2c", 0, 0, 0.5], ["Zn", "4e", 0.25, 0.25, 0], ["Zn", "8j", 0.1218, 0.3763, 0.2462], ["Zn", "8j", 0.1851, 0.1775, 0.3602]], "relaxed_in": "r²SCAN", "before_relaxation": {"source": "a calculated one from the Alexandria database", "space_group": "C2/m", "cell": {"a": 5.076, "b": 13.293, "c": 7.153, "beta": 110.47}, "sites": [["Ba", "2a", 0, 0, 0], ["Pd", "2d", 0, 0.5, 0.5], ["Zn", "2c", 0, 0, 0.5], ["Zn", "4e", 0.25, 0.25, 0], ["Zn", "8j", 0.119, 0.3803, 0.2403], ["Zn", "8j", 0.1864, 0.1768, 0.3608]]}}, "notes_on_the_results": {"notes": ["No lower state came from starting with parallel spins."]}, "run_times": {"relaxation_and_ground_state": ["The learned potential PET-MAD, first guess at the structure, which DFT may not use (13 atoms): 19 s on 4 vCPUs (AMD EPYC).", "r²SCAN single point, 2 runs (13 atoms): 31 s (192 k-points, light settings) and 39 s (48 k-points, spin-polarised) on 4 vCPUs (Intel Xeon).", "r²SCAN single point, 3 runs (13 atoms): from 11 s to 22 s (both of those: 192 k-points, spin-polarised, light settings) on 16 vCPUs, summing to 45 s.", "r²SCAN relaxation, 2 runs (13 atoms, 5 steps): 10 s (192 k-points) and 39 s (450 k-points) on 16 vCPUs.", "r²SCAN single point with band energies (13 atoms, 225 k-points, bands at 330 k-points): 13 s on 16 vCPUs (AMD EPYC).", "Together these used 34 vCPU-minutes."]}}